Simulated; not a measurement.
{"formula": "V4Mo2Al3", "space_group": "C2/m", "property": "orbital make-up of the electronic states", "method": {"name": "r²SCAN, with Löwdin's projections of the states", "program": "our DFT code", "known_error": "In our tests on 61 crystals, our DFT code and VASP agreed within 0.05 eV on a centre and 1 point on a share nine times in ten, but another choice of orbitals often changes a share by 10 to 60% of itself, and typically moves a centre by 0.1 eV, or by 0.3 for an early metal's d and 0.7 for a metal's p."}, "notes": ["Our DFT code projects the states on free atoms' orbitals, made orthogonal by Löwdin's method, and our own script averages over energy, so counts and shares are approximate.", "A shell's centre is the mean energy of the middle 80% of its filled states, over all its element's atoms, and its marks are the means around their 10% and 90% points. Its count includes its share of the bonds, so a formally empty shell has one too.", "Energies are from the Fermi level, and states are counted down to −17 eV. A shell may have gaps between its marks, so its centre is a mean and needn't be a level. Weight in a distant band can pull a mark far out, and the centre too.", "Densities of states are of both spins, and are converged to about 5%, except beside narrow peaks and in dips. Those at the Fermi level are averaged over about 0.1 eV, so beside a steep edge they take in its tail.", "The rest of the states lies in shells that aren't named, such as most elements' outer s, or in no orbital, as between the atoms. Most metals' empty p shells aren't projected on, so their neighbours' counts and shares take in part of that weight."], "caution": "The crystal's structure or ground state is in some doubt; see the notes after the results.", "values": {"filled_shells": {"V 3d": {"electrons_per_atom": 3.9, "centre_eV": -1.47, "lower_mark_eV": -3.4, "upper_mark_eV": -0.4}, "Mo 4d": {"electrons_per_atom": 5.4, "centre_eV": -2.25, "lower_mark_eV": -4.6, "upper_mark_eV": -0.6}, "Al 3p": {"electrons_per_atom": 2.3, "centre_eV": -2.98, "lower_mark_eV": -5.9, "upper_mark_eV": -0.8}}, "states_at_the_fermi_level_per_eV_per_atom": 0.76, "mean_states_per_eV_per_atom_in_ranges_from_the_fermi_level": {"−1.5 to 0 eV": 1.08, "−0.3 to 0 eV": 0.66, "0 to 0.3 eV": 0.58, "0 to 1.5 eV": 0.69}, "shares_at_the_fermi_level_percent": {"V 3d": 60, "Mo 4d": 28, "Al 3p": 7, "the rest": 6}, "states_at_the_fermi_level_per_eV_per_atom_of_its_element": {"V 3d": 1.02, "Mo 4d": 0.95, "Al 3p": 0.15}}, "structure": {"cell": {"a": 12.69, "b": 3.176, "c": 6.808, "beta": 107.73}, "sites": [["V", "4i", 0.2026, 0, 0.3337], ["V", "4i", 0.3252, 0, 0.9843], ["Mo", "4i", 0.451, 0, 0.6541], ["Al", "2a", 0, 0, 0], ["Al", "4i", 0.1311, 0, 0.6847]], "relaxed_in": "r²SCAN", "starting_structure": "a calculated one from the Alexandria database"}, "ground_state": {"method": "r²SCAN", "program": "our DFT code", "energy_above_hull_meV_per_atom": 88, "magnetic_order": "antiferromagnetic"}, "notes_on_the_results": {"notes": ["Within 1.5 eV of the Fermi level the density of states, per eV and atom and averaged over about 0.1 eV, is highest (1.34) at −0.95 eV. Within 1.5 eV of the Fermi level it is lowest (0.53) at +0.20 eV.", "The remaining notes are on the crystal's structure and ground state.", "Only some starts reach its moments, and DFT often gives such a metal moments that the real one lacks, so this one's may not be real."]}, "run_times": {"this_property": ["Our DFT code, r²SCAN single point with density of states (9 atoms, 864 k-points, 4,410-point k-mesh for the density of states, spin-polarised): 5.2 min on 16 vCPUs (AMD EPYC)."]}}